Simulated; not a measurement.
{"formula": "Rb2PtC2", "space_group": "P-3m1", "property": "phonon spectrum", "method": {"name": "harmonic phonons by finite displacements in r²SCAN", "program": "The DFT code for the forces and phonopy 4.13 for the interpolation, with our own scripts for the force constants and sums", "known_error": "In our tests of r²SCAN on insulators without moments, the highest optical frequency at Γ, without any longitudinal shift, was typically 1.3% from the measured one (91 crystals) and the entropy at 298 K 1.2% (62), with nine in ten within about 6 and 4%, but one soft polar mode was 30% too low."}, "notes": ["The force constants are from frozen waves at 6 distinct wavevectors, on a superlattice that is at least 10 Å across.", "The LO–TO splitting is from Born charges and ε∞ found by perturbation theory with r²SCAN.", "The sums over the modes are given whether or not the crystal survives to each temperature, and leave out anharmonicity and thermal expansion.", "An instability between the calculated wavevectors could be missed, as could a weak one to a uniform strain.", "The Debye temperature is that of a Debye spectrum with the same mean frequency, and can lie far from the usual one, which rests on the sound waves.", "The dispersion's lines are in the reciprocal axes of the conventional cell, and run from Γ up to the wave that doubles the primitive cell. A point with * is interpolated, which is least sure for the lowest branches, and can make a real mode imaginary. At ζ = 0 the longitudinal modes have their shift for that direction.", "The values leave out spin–orbit coupling.", "The remaining notes are on the crystal's structure and ground state.", "In an intermetallic compound, boride, carbide or silicide of a transition metal, the gap in r²SCAN can be too wide as well as too narrow.", "With spin–orbit coupling a gap in r²SCAN is usually too narrow, so it needn't be nearer the real one than the gap without."], "values": {"has_imaginary_modes": false, "highest_frequency_cm-1": 1842, "optical_frequencies_at_gamma_cm-1": [39, 64, 88, 88, 93, 93, 344, 344, 410, 410, 549, 1842], "frequencies_at_zone_boundary_cm-1": {"M": [23, 38, 43, 49, 68, 79, 82, 102, 106, 344, 349, 410, 410, 549, 1842], "L": [36, 46, 46, 66, 71, 91, 92, 94, 184, 196, 205, 523, 523, 677, 1822], "A": [38, 38, 59, 59, 60, 64, 97, 97, 185, 197, 197, 523, 523, 677, 1829]}, "dispersion_cm-1": {"(ζ, 0, 0)": {"ζ = 0": [0, 0, 0, 39, 64, 88, 88, 93, 120, 344, 351, 410, 410, 549, 1842], "ζ = 1/8*": [9, 14, 26, 39, 62, 83, 87, 96, 119, 344, 351, 410, 410, 549, 1842], "ζ = 1/4*": [17, 25, 38, 49, 60, 76, 85, 100, 116, 344, 350, 410, 410, 549, 1842], "ζ = 3/8*": [21, 34, 40, 52, 70, 71, 83, 102, 110, 344, 349, 410, 410, 549, 1842], "ζ = 1/2": [23, 38, 43, 49, 68, 79, 82, 102, 106, 344, 349, 410, 410, 549, 1842]}, "(ζ, ζ, 0)": {"ζ = 0": [0, 0, 0, 39, 64, 88, 88, 93, 120, 344, 351, 410, 410, 549, 1842], "ζ = 1/6*": [17, 31, 40, 52, 60, 76, 84, 99, 114, 344, 350, 410, 410, 549, 1842], "ζ = 1/4*": [21, 38, 49, 51, 70, 71, 85, 98, 108, 345, 348, 410, 410, 549, 1842], "ζ = 1/3*": [22, 43, 43, 65, 65, 70, 92, 92, 106, 346, 346, 410, 410, 549, 1842], "ζ = 1/2": [23, 38, 43, 49, 68, 79, 82, 102, 106, 344, 349, 410, 410, 549, 1842]}, "(0, 0, ζ)": {"ζ = 0": [0, 0, 0, 51, 64, 88, 88, 93, 93, 344, 344, 410, 410, 554, 1842], "ζ = 1/8*": [8, 8, 38, 64, 85, 85, 89, 94, 94, 302, 302, 447, 447, 573, 1840], "ζ = 1/4": [18, 18, 49, 65, 78, 78, 95, 95, 144, 247, 247, 490, 490, 617, 1837], "ζ = 3/8*": [30, 30, 57, 65, 67, 67, 96, 96, 175, 210, 210, 515, 515, 660, 1831], "ζ = 1/2": [38, 38, 59, 59, 60, 64, 97, 97, 185, 197, 197, 523, 523, 677, 1829]}}, "density_of_states": {"bin_width_cm-1": 100, "percent_of_modes": [52, 9, 9, 3, 7, 9, 4, 0, 0, 0, 0, 0, 0, 0, 0, 0, 0, 0, 7]}, "mean_frequency_cm-1": 306, "mean_frequency_by_element_cm-1": {"Rb": 72, "Pt": 101, "C": 644}, "debye_temperature_of_the_mean_frequency_K": 588, "widest_gap_cm-1": 1145, "branch_groups": [{"branches": 9, "range_cm-1": [0, 185], "kinetic_energy_percent": {"Rb": 66, "Pt": 32}}, {"branches": 2, "range_cm-1": [196, 351], "kinetic_energy_percent": {"C": 95}}, {"branches": 2, "range_cm-1": [410, 523], "kinetic_energy_percent": {"C": 98}}, {"branches": 1, "range_cm-1": [549, 677], "kinetic_energy_percent": {"C": 95}}, {"branches": 1, "range_cm-1": [1822, 1842], "kinetic_energy_percent": {"C": 100}}], "zero_point_energy_meV_per_atom": 57.0, "vibrational_free_energy_meV_per_atom": {"50 K": 55, "100 K": 49, "200 K": 25, "298 K": -8, "600 K": -148, "1000 K": -389}, "vibrational_entropy_J_per_K_mol_atoms": {"50 K": 7.9, "100 K": 16.8, "200 K": 28.4, "298 K": 36.3, "600 K": 51.7, "1000 K": 63.7}, "isochoric_heat_capacity_J_per_K_mol_atoms": {"50 K": 10.5, "100 K": 14.8, "200 K": 18.8, "298 K": 20.7, "600 K": 22.9, "1000 K": 23.9}, "isochoric_specific_heat_at_298_K_J_per_g_K": 0.266, "mean_on_site_force_constant_N_per_m": {"Rb": 30, "Pt": 218, "C": 508}, "rms_displacement_along_one_axis_at_298_K_Å": {"Rb": 0.167, "Pt": 0.123, "C": 0.129}, "rms_displacement_along_one_axis_at_0_K_Å": {"Rb": 0.057, "Pt": 0.038, "C": 0.064}, "rms_displacement_by_axis_at_298_K_Å": {"Rb": {"c": 0.194, "perpendicular to c": 0.152}, "Pt": {"c": 0.086, "perpendicular to c": 0.138}, "C": {"c": 0.089, "perpendicular to c": 0.144}}}, "structure": {"cell": {"a": 5.397, "c": 5.207}, "sites": [["Rb", "2d", "1/3", "2/3", 0.281], ["Pt", "1a", 0, 0, 0], ["C", "2c", 0, 0, 0.3784]], "relaxed_in": "r²SCAN", "starting_structure": "a measured one from the Crystallography Open Database"}, "measured": ["The measured highest Raman-active phonon that isn't an LO mode is 1833 cm⁻¹, by Raman spectroscopy (quoted by Krüger, thesis, 2023).", "A measured frequency includes anharmonicity, which a harmonic one leaves out, and a mode that the measurement doesn't see can lie higher."], "ground_state": {"method": "r²SCAN", "program": "dft", "energy_above_hull_meV_per_atom": 0, "magnetic_order": "none"}, "notes_on_the_results": {"notes": ["The optical frequencies at Γ are without the shift of the longitudinal modes, which takes none above the highest.", "The zone's boundary is listed only where a wave doubles the cell. The softest mode there has 87% of its kinetic energy on Pt and 11% on C, and moves the atoms mostly along c."]}, "run_times": {"this_property": ["r²SCAN single point, 7 runs (5 atoms, 288 k-points): 11 to 27 s each on 4 vCPUs (AMD EPYC), summing to 2.5 min.", "r²SCAN single point, 23 runs: from 8 s (10 atoms, 144 k-points) to 23 s (20 atoms, 72 k-points) on 16 vCPUs (AMD EPYC), summing to 5.3 min.", "r²SCAN DFPT permittivity and Born charges with their ground state (5 atoms, 180 k-points, 12×12×12 k-mesh for the density and further k-points of its own for the field's response): 1.7 min on 4 vCPUs (AMD EPYC).", "phonopy, phonon spectrum and thermal properties from given force constants (5 atoms): 2 s on 4 vCPUs (Intel Xeon).", "phonopy, phonon density of states from given force constants (5 atoms): 1 s on 4 vCPUs (Intel Xeon).", "phonopy, phonon dispersion from given force constants (5 atoms): 1 s on 4 vCPUs (Intel Xeon).", "Together these used 1.7 vCPU-hours."]}}